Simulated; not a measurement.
{"formula": "La2ON", "space_group": "R-3m", "property": "optical response and colour of a metal", "method": {"name": "r²SCAN", "program": "dft", "known_error": "In our tests on 21 metals, its reflectance near 633 nm missed the measured one by 4 percentage points in the median, but by 19 to 28 in copper, TiN and AuAl₂, and in an earlier test by 38 in VN."}, "notes": ["The spectrum is that of independent particles, without local fields or spin–orbit coupling. The free electrons' damping isn't calculated, but taken as 0.1 eV. The transitions between bands are smeared by 0.1 eV, and their lifetimes, which would smooth peaks and dips, are left out.", "A reflectance is a flat surface's at normal incidence, and the colour is that of its mirror reflection in daylight. They and ε are means over polarisations. The film is free-standing and has that mean ε, and the sunlight is AM1.5G. The sphere is far smaller than the wavelength, and a value for a range is a mean over photon energy. The dip is the lowest clear local minimum from 390 to 750 nm, and its place is only rough.", "r²SCAN misplaces the f levels of La, so the transitions from or to them are unreliable.", "The lowest plasmon is taken as the first energy at which ε₁ rises through zero with an ε₂ under 2, or under 5 if that zero is sharp. The strongest peak of energy loss can lie far higher."], "structure": {"cell": {"a": 3.691, "c": 18.078}, "sites": [["La", "6c", 0, 0, 0.2482], ["O", "3a", 0, 0, 0], ["N", "3b", 0, 0, 0.5]], "relaxed_in": "r²SCAN", "starting_structure": "a calculated one from the Alexandria database"}, "values": {"unscreened_plasma_energy_of_free_electrons_eV": 5.23, "polarisation_of_plasmon_and_onset": "none, as they are those of the mean ε", "lowest_plasmon_eV": 2.12, "interband_onset_eV": null, "width_of_clear_window_above_plasmon_eV": 0.75, "reflectance_percent": {"450 nm": 11, "550 nm": 1, "633 nm": 72, "650 nm": 78}, "permittivity_at_633_nm": {"ε1": -1.3, "ε2": 0.43}, "dip_in_reflectance": {"wavelength_nm": 550, "reflectance_percent": 1}, "interband_ε2": {"0.5 eV": 0.95, "0.75 eV": 1.0, "1 eV": 0.63, "1.25 eV": 0.34, "1.5 eV": 0.18, "2 eV": 0.06, "3 eV": 1.8, "5 eV": 2.6}, "plasmonic_quality_−ε1/ε2_at_633_nm": 3.0, "colour_CIELAB": {"L*": 47, "a*": 70, "b*": 16, "C*": 72}, "sunlight_absorbed_by_an_opaque_piece_percent": 38, "daylight_through_a_10_nm_film_percent": 95, "width_of_hyperbolic_range_eV": 0.0, "absorption_of_a_small_sphere_in_water_um2_per_um3": {"400 to 700 nm": 14, "700 to 1350 nm": 39}, "mean_interband_ε2_from_800_to_2500_nm": 0.63}, "ground_state": {"method": "r²SCAN", "program": "dft", "energy_above_hull_meV_per_atom": 0, "magnetic_order": "none"}, "notes_on_the_results": {"notes": ["With the transitions between bands, the lowest plasmon lies at 2.12 eV, where the mean ε₁ rises through zero and ε₂, with the free electrons' part, is 0.35.", "Up to 8 eV, the mean ε₂ of the transitions between bands has local peaks of 3.6 at 3.6 eV, 6.5 at 5.6 eV and 8.9 at 7.4 eV. It is already over 1 at 0.3 eV, the lowest energy that is looked at, so no onset is given. But it falls under 1 higher up. Counting only energies below 5 eV, it stays there longest from 0.78 eV, and that stretch ends at 2.87 eV. It stays under 1 from the plasmon up to 2.87 eV, which is a clear window of 0.75 eV.", "At 633 nm, depending on the polarisation, it reflects 74% across c and 70% along c, a contrast of 4 points.", "Between 0.5 and 5 eV, a small sphere of it in water absorbs with its most prominent peak at 1.73 eV, where its cross-section for each volume is 296 μm² per μm³ and ε is −3.5 + 0.59i. The sphere's plasmon needs ε₁ near −3.5 and a small ε₂."]}, "run_times": {"this_property": ["r²SCAN single point with independent-particle optics (4 atoms, 864 k-points, 46 empty bands): 37 min on 4 vCPUs (AMD EPYC)."]}}